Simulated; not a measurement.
{"formula": "Rb2MnO4", "space_group": "Pnma", "property": "electric field gradients and quadrupole couplings", "method": {"name": "r²SCAN+U (U = 1.7 eV on Mn)", "program": "dft", "known_error": "In our tests on 74 crystals, none a known magnet or with a U, 83 quadrupole couplings lay typically 10% from the measured ones, but small ones can be far off, and in four salts with nearly degenerate d orbitals Fe's Mössbauer splittings were mostly 1.6 to 3 times too large."}, "notes": ["The gradients are for atoms at rest. Vzz is the tensor's principal value of largest size. A coupling is the size of eQVzz/h, for the isotope's tabulated quadrupole moment Q (Stone, IAEA, INDC(NDS)-0833, 2021). A site's number counts its element's sites in the structure's order.", "The gradients are those of the magnetic state, whose order, uneven filling of the orbitals or slight distortion can give a site a gradient or an asymmetry that the structure's symmetry forbids. Where it makes a site's atoms differ, the largest is given. An NQR line leaves out the hyperfine field of that order, which would split it.", "The remaining notes are on the crystal's structure and ground state.", "In our tests on oxides, the gap in r²SCAN with a U missed measured ones by 0.5 eV on average, and was about as often too wide as too narrow.", "r²SCAN+U can choose the wrong magnetic order, or give one to a crystal that really has none."], "caution": "Some of these results are doubtful; see the notes after them.", "values": {"sites": {"Rb1": {"Vzz_1e21_V_per_m2": -3.35, "asymmetry": 0.5, "isotope": "87Rb", "quadrupole_coupling_size_MHz": 10.8, "highest_NQR_line_MHz": 5.63}, "Rb2": {"Vzz_1e21_V_per_m2": 1.92, "asymmetry": 0.64, "isotope": "87Rb", "quadrupole_coupling_size_MHz": 6.21, "highest_NQR_line_MHz": 3.31}, "Mn": {"Vzz_1e21_V_per_m2": 9.85, "asymmetry": 0.02, "Vzz_axis": "at 54° to its shortest bond (to O)", "isotope": "55Mn", "quadrupole_coupling_size_MHz": 78.6, "highest_NQR_line_MHz": 23.6}, "O1": {"Vzz_1e21_V_per_m2": -6.8, "asymmetry": 0.91, "isotope": "17O", "quadrupole_coupling_size_MHz": 4.21, "highest_NQR_line_MHz": 1.13}, "O2": {"Vzz_1e21_V_per_m2": -6.76, "asymmetry": 0.74, "isotope": "17O", "quadrupole_coupling_size_MHz": 4.18, "highest_NQR_line_MHz": 1.15}, "O3": {"Vzz_1e21_V_per_m2": -6.52, "asymmetry": 0.9, "isotope": "17O", "quadrupole_coupling_size_MHz": 4.03, "highest_NQR_line_MHz": 1.08}}}, "structure": {"cell": {"a": 7.993, "b": 6.024, "c": 10.67}, "sites": [["Rb", "4c", 0.0163, 0.25, 0.1951], ["Rb", "4c", 0.3338, 0.25, 0.9094], ["Mn", "4c", 0.2661, 0.25, 0.579], ["O", "4c", 0.2066, 0.25, 0.4314], ["O", "4c", 0.4705, 0.25, 0.5848], ["O", "8d", 0.1901, 0.0294, 0.6487]], "relaxed_in": "r²SCAN+U (U = 1.7 eV on Mn)", "starting_structure": "a calculated one from the Materials Project"}, "ground_state": {"method": "r²SCAN+U", "program": "dft", "energy_above_hull_meV_per_atom": 0, "magnetic_order": "ferromagnetic", "kind_of_order_is_decided_in_this_method": false}, "notes_on_the_results": {"notes": ["Among the atoms of Mn, Vzz lies along 2 different directions.", "By Löwdin's projections, Mn's d orbitals hold 5.16 electrons, and dxy + dx²−y² − (dxz + dyz)/2 − dz² is +0.31, with z along the axis of Vzz. These counts move charge from anions to cations, so they compare only between sites with like neighbours, and to about 0.03 electron. A positive imbalance makes Vzz more positive, but uneven p orbitals, which aren't counted, often outweigh it.", "Where the asymmetry is near 1, Vzz's sign and axis say little.", "The remaining notes are on the crystal's structure and ground state.", "The magnetic order is undecided, since the lowest states are too close to rank with confidence.", "The gap depends on the order: in r²SCAN+U and on the same k-points, another state, with opposed spins and no net moment, has a gap that is 0.27 eV wider.", "The electrons with a U may settle in several states, and this is the lowest that a search found in this cell."]}, "run_times": {"this_property": ["r²SCAN+U single point with electric field gradients (28 atoms, 96 k-points, spin-polarised): 48 s on 16 vCPUs (AMD EPYC).", "r²SCAN+U single point (28 atoms, 96 k-points, spin-polarised): 64 s on 16 vCPUs (AMD EPYC).", "Together these used 30 vCPU-minutes."]}}